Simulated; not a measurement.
{"material": "amorphous Sc₂Ti₂O₇ on Si", "family": "amorphous insulators on silicon, germanium and other cubic channels", "design": {"channel": "Si", "host": "Ti", "guest": "Sc", "share": 0.5, "nitrogen": 0}, "what": "one cell of amorphous Sc₂Ti₂O₇", "formula": "Sc20Ti20O70", "method": "Quenched from the melt with the learned potential PET-MAD, which also gave the vibrations, and relaxed with its cell in r²SCAN (our DFT code). The gap with vibrations is from one snapshot, so its difference from the gap at rest is noisy. A gap is at Γ. It passes over one filled level for every 20 anions, and up to as many empty ones that are spread over fewer than ten atoms. The optical permittivity is from r²SCAN in VASP.", "check_against_measurements": {"summary": "This method failed its check, against internal photoemission from one group on 12 channels and photoemission from seven groups on silicon. Between channels, a change in the insulator's conduction edge over the channel's valence edge was 0.68 eV off (root mean square), where 0.5 was allowed and predicting no change gives 0.70. A change of insulator was 0.69 eV off for electrons, against 0.64, and 0.87 for holes, against 0.92. Without silica, both were about twice as far off as predicting no change. Against internal photoemission, the conduction edges of insulators other than silica lay 0.5 eV too low on silicon, on average, and 0.5 eV too high on germanium. Barriers for holes were 0.7 eV too high on average, and Al₂O₃'s and HfO₂'s on silicon 0.9 to 2.3 eV too high. Nine of the alloy channels weren't compared, SiGe among them. The channel's gap, which the barrier for electrons subtracts, is unchecked, as are the density, the permittivity and the bonds.", "properties": {}}, "caveats": ["By our own rule, a cell is partly crystallised if its cations' strongest Bragg peak is over half a perfect crystal's. Glassy ones have 0.15 to 0.4 of it, and some lie between.", "The hybrid's gaps of these glasses can miss those of real films by about 2 eV either way. Silica's is 9.9 eV against a measured 8.9 (Afanas'ev and Stesmans, 2000)."], "quench_ps": 13.8, "partly_crystallised": false, "density_g_cm3": 3.246, "optical_permittivity_zz": 4.107, "gap_ev": {"r2scan": 3.568, "hse06": 4.713, "dielectric_dependent_pbe0": 5.418, "dielectric_dependent_pbe0_with_vibrations": 5.283}, "cations": {"Sc": {"anions_around": 5.85, "median_bond_angstrom": 2.119}, "Ti": {"anions_around": 5.2, "median_bond_angstrom": 1.885}}, "largest_force_left_ev_angstrom": 0.039, "structure_from_learned_potential": {"lattice_angstrom": [[11.536, 0.0, 0.0], [0.0, 11.536, 0.0], [0.0, 0.0, 11.536]], "sites_fractional": [["Sc", 0.7227, 0.6365, 0.6872], ["O", 0.6433, 0.3173, 0.1479], ["O", 0.2278, 0.1421, 0.2999], ["Sc", 0.2831, 0.3176, 0.2761], ["O", 0.1841, 0.7021, 0.4461], ["O", 0.4454, 0.1034, 0.1788], ["O", 0.661, 0.5304, 0.3073], ["Ti", 0.9621, 0.3792, 0.428], ["O", 0.8378, 0.4052, 0.3286], ["O", 0.9672, 0.8519, 0.4704], ["O", 0.5066, 0.3764, 0.9353], ["O", 0.0831, 0.921, 0.9711], ["O", 0.4705, 0.1022, 0.3926], ["O", 0.4922, 0.9073, 0.7538], ["Ti", 0.1692, 0.5579, 0.3383], ["Sc", 0.0984, 0.0088, 0.1208], ["Ti", 0.3404, 0.0317, 0.2927], ["O", 0.7495, 0.6167, 0.0932], ["Sc", 0.9549, 0.6372, 0.8302], ["Ti", 0.7071, 0.4274, 0.4404], ["O", 0.28, 0.9435, 0.1574], ["Sc", 0.1753, 0.6704, 0.6367], ["Sc", 0.54, 0.3292, 0.7692], ["O", 0.8521, 0.3602, 0.5414], ["Ti", 0.4755, 0.5402, 0.6132], ["O", 0.1428, 0.8588, 0.6469], ["O", 0.1646, 0.5031, 0.6908], ["O", 0.2131, 0.1078, 0.0336], ["O", 0.3104, 0.0824, 0.5897], ["Ti", 0.129, 0.8841, 0.818], ["Ti", 0.8397, 0.3662, 0.708], ["O", 0.407, 0.1452, 0.9332], ["O", 0.3613, 0.8328, 0.5538], ["O", 0.0971, 0.0524, 0.5245], ["Sc", 0.5809, 0.2041, 0.285], ["Sc", 0.4498, 0.2152, 0.5316], ["O", 0.4585, 0.3412, 0.2721], ["Ti", 0.2154, 0.7681, 0.1405], ["O", 0.0902, 0.4778, 0.4557], ["O", 0.2452, 0.9233, 0.3915], ["O", 0.9195, 0.9987, 0.112], ["Ti", 0.2208, 0.9575, 0.5465], ["Sc", 0.4711, 0.5204, 0.308], ["O", 0.703, 0.3079, 0.7449], ["O", 0.3525, 0.658, 0.8234], ["Sc", 0.9319, 0.6537, 0.1329], ["Sc", 0.7812, 0.924, 0.198], ["Ti", 0.3823, 0.0358, 0.0493], ["Ti", 0.5811, 0.9508, 0.3675], ["O", 0.1578, 0.4377, 0.226], ["Sc", 0.0883, 0.4532, 0.0629], ["O", 0.8829, 0.7892, 0.2482], ["O", 0.5513, 0.7003, 0.9477], ["Ti", 0.7042, 0.7221, 0.9832], ["Ti", 0.339, 0.7723, 0.3976], ["Sc", 0.4188, 0.8171, 0.8872], ["O", 0.9891, 0.6821, 0.6559], ["Ti", 0.5087, 0.8488, 0.6156], ["O", 0.7477, 0.5635, 0.5225], ["O", 0.2839, 0.6866, 0.2539], ["O", 0.0699, 0.5253, 0.8977], ["O", 0.4946, 0.1781, 0.6925], ["O", 0.2918, 0.4976, 0.9653], ["O", 0.7393, 0.8694, 0.0374], ["O", 0.9605, 0.903, 0.7797], ["O", 0.1246, 0.6453, 0.0804], ["O", 0.2744, 0.9463, 0.8263], ["O", 0.487, 0.5148, 0.1204], ["O", 0.5468, 0.4971, 0.4771], ["O", 0.1174, 0.3124, 0.9705], ["O", 0.928, 0.735, 0.9818], ["O", 0.5681, 0.6974, 0.6023], ["Ti", 0.1524, 0.1948, 0.4892], ["O", 0.1312, 0.292, 0.6063], ["O", 0.4217, 0.3835, 0.6292], ["Ti", 0.0138, 0.7842, 0.3386], ["Ti", 0.2193, 0.6257, 0.9244], ["O", 0.8433, 0.5179, 0.7531], ["O", 0.7861, 0.7892, 0.6196], ["O", 0.0341, 0.25, 0.3903], ["O", 0.4405, 0.8901, 0.321], ["O", 0.625, 0.2871, 0.4384], ["O", 0.1286, 0.7262, 0.8203], ["O", 0.2569, 0.2448, 0.8053], ["O", 0.3093, 0.485, 0.3785], ["O", 0.4716, 0.6843, 0.3836], ["O", 0.6722, 0.8263, 0.3293], ["O", 0.5935, 0.9427, 0.5245], ["Sc", 0.2526, 0.4258, 0.558], ["Sc", 0.3613, 0.0985, 0.7681], ["O", 0.2961, 0.2771, 0.4579], ["O", 0.4732, 0.9243, 0.0071], ["O", 0.7669, 0.7074, 0.8407], ["O", 0.9253, 0.4788, 0.1138], ["Sc", 0.1151, 0.362, 0.7877], ["O", 0.9574, 0.2999, 0.775], ["Sc", 0.4621, 0.5508, 0.9177], ["Sc", 0.7575, 0.4553, 0.1726], ["Ti", 0.9337, 0.8252, 0.6261], ["Sc", 0.6456, 0.677, 0.4258], ["O", 0.6758, 0.0492, 0.2768], ["O", 0.0249, 0.6314, 0.2921], ["O", 0.2937, 0.7582, 0.0046], ["O", 0.334, 0.5935, 0.5851], ["Sc", 0.9066, 0.9021, 0.9579], ["O", 0.0949, 0.8545, 0.2174], ["O", 0.3328, 0.3088, 0.0993], ["Ti", 0.2599, 0.2419, 0.9692], ["Ti", 0.4907, 0.3633, 0.0962], ["O", 0.5586, 0.5214, 0.7539]]}, "structure_after_r2scan": {"lattice_angstrom": [[11.313, -0.367, 0.194], [-0.367, 11.511, -0.219], [0.194, -0.219, 11.712]], "sites_fractional": [["Sc", 0.7352, 0.6408, 0.677], ["O", 0.6348, 0.3113, 0.1379], ["O", 0.215, 0.1236, 0.2697], ["Sc", 0.2664, 0.3105, 0.2749], ["O", 0.1913, 0.6945, 0.4498], ["O", 0.4481, 0.1115, 0.17], ["O", 0.664, 0.5274, 0.3021], ["Ti", 0.9515, 0.372, 0.4212], ["O", 0.83, 0.394, 0.322], ["O", 0.9768, 0.842, 0.4796], ["O", 0.4989, 0.3946, 0.936], ["O", 0.0977, 0.9022, 0.987], ["O", 0.4606, 0.1029, 0.3846], ["O", 0.5059, 0.8946, 0.75], ["Ti", 0.1623, 0.5576, 0.3388], ["Sc", 0.1127, 0.0118, 0.1414], ["Ti", 0.3405, 0.0283, 0.2852], ["O", 0.7471, 0.6074, 0.0905], ["Sc", 0.954, 0.6302, 0.8306], ["Ti", 0.7038, 0.4324, 0.4353], ["O", 0.2874, 0.94, 0.1468], ["Sc", 0.1707, 0.6699, 0.6333], ["Sc", 0.536, 0.3509, 0.7667], ["O", 0.8381, 0.361, 0.5353], ["Ti", 0.4777, 0.5466, 0.6083], ["O", 0.1563, 0.8576, 0.6553], ["O", 0.1527, 0.5039, 0.6878], ["O", 0.2114, 0.1014, 0.0239], ["O", 0.3182, 0.0793, 0.597], ["Ti", 0.1426, 0.8826, 0.833], ["Ti", 0.8342, 0.3611, 0.7036], ["O", 0.4139, 0.1626, 0.9334], ["O", 0.3714, 0.8359, 0.543], ["O", 0.0952, 0.0435, 0.5376], ["Sc", 0.5751, 0.2047, 0.2768], ["Sc", 0.4443, 0.2207, 0.5291], ["O", 0.4486, 0.3351, 0.2683], ["Ti", 0.2171, 0.7696, 0.1389], ["O", 0.0786, 0.4758, 0.4571], ["O", 0.2502, 0.9255, 0.392], ["O", 0.9335, 0.9983, 0.1268], ["Ti", 0.2254, 0.9557, 0.5479], ["Sc", 0.4686, 0.5125, 0.3085], ["O", 0.6967, 0.3089, 0.7606], ["O", 0.3619, 0.6406, 0.8338], ["Sc", 0.933, 0.6534, 0.1304], ["Sc", 0.7853, 0.925, 0.2049], ["Ti", 0.3875, 0.0434, 0.0372], ["Ti", 0.5807, 0.9594, 0.3683], ["O", 0.1439, 0.4305, 0.2295], ["Sc", 0.0926, 0.4525, 0.063], ["O", 0.8762, 0.7829, 0.2535], ["O", 0.5579, 0.7039, 0.9595], ["Ti", 0.7183, 0.7154, 0.9857], ["Ti", 0.3448, 0.7725, 0.3904], ["Sc", 0.4396, 0.8126, 0.8888], ["O", 0.9814, 0.6901, 0.6637], ["Ti", 0.5202, 0.8538, 0.607], ["O", 0.7576, 0.5745, 0.5071], ["O", 0.2756, 0.6869, 0.2503], ["O", 0.0671, 0.5194, 0.8981], ["O", 0.4943, 0.1965, 0.6859], ["O", 0.2734, 0.5004, 0.9877], ["O", 0.7488, 0.8662, 0.0461], ["O", 0.981, 0.912, 0.7972], ["O", 0.116, 0.6504, 0.0771], ["O", 0.2919, 0.9508, 0.8388], ["O", 0.4822, 0.5076, 0.1289], ["O", 0.5454, 0.5033, 0.4698], ["O", 0.1081, 0.3066, 0.9695], ["O", 0.9208, 0.7319, 0.9829], ["O", 0.5799, 0.7056, 0.5862], ["Ti", 0.1338, 0.1913, 0.4994], ["O", 0.1259, 0.2902, 0.6161], ["O", 0.411, 0.389, 0.6205], ["Ti", 0.0064, 0.78, 0.3406], ["Ti", 0.2182, 0.6245, 0.92], ["O", 0.8463, 0.5146, 0.7392], ["O", 0.7932, 0.8119, 0.6403], ["O", 0.0234, 0.2389, 0.3986], ["O", 0.4437, 0.8899, 0.3049], ["O", 0.6093, 0.2915, 0.436], ["O", 0.1356, 0.7217, 0.82], ["O", 0.2563, 0.2436, 0.8063], ["O", 0.3003, 0.4792, 0.3766], ["O", 0.4729, 0.6833, 0.3735], ["O", 0.6735, 0.8368, 0.3374], ["O", 0.5939, 0.9674, 0.5233], ["Sc", 0.2464, 0.4283, 0.5549], ["Sc", 0.3659, 0.1084, 0.7696], ["O", 0.28, 0.2655, 0.451], ["O", 0.4867, 0.9419, 0.9939], ["O", 0.7709, 0.6945, 0.8392], ["O", 0.9243, 0.4781, 0.1123], ["Sc", 0.1089, 0.3609, 0.7906], ["O", 0.9471, 0.2977, 0.773], ["Sc", 0.4487, 0.5574, 0.9613], ["Sc", 0.7563, 0.4495, 0.1674], ["Ti", 0.9459, 0.8378, 0.6385], ["Sc", 0.6518, 0.6785, 0.4152], ["O", 0.6761, 0.0556, 0.2746], ["O", 0.0202, 0.6271, 0.2945], ["O", 0.306, 0.7521, 0.0057], ["O", 0.3338, 0.5981, 0.5893], ["Sc", 0.9201, 0.905, 0.97], ["O", 0.0978, 0.8518, 0.2255], ["O", 0.3193, 0.308, 0.1008], ["Ti", 0.2505, 0.2401, 0.9667], ["Ti", 0.4833, 0.3529, 0.0932], ["O", 0.5807, 0.5258, 0.7254]]}, "run_times": ["r²SCAN and HSE06 on the channel's crystal in our DFT code (8 atoms): 26 s on 16 vCPUs (Intel Xeon).", "melt, quench and vibrations of the glass with PET-MAD, 6 runs (110 atoms): 2,311 to 3,301 s each on 4 vCPUs (AMD EPYC).", "r²SCAN relaxation of the glass in our DFT code, 6 runs (110 atoms): 186 to 826 s each on 16 vCPUs (AMD EPYC, Intel Xeon).", "levels of the glass in our DFT code, once with HSE06 and twice with dielectric-dependent PBE0, 6 runs (110 atoms): 238 to 871 s each on 16 vCPUs (AMD EPYC, Intel Xeon).", "melt and quench of the insulator on the channel with PET-MAD, 10 runs (225 atoms): 1,174 to 2,610 s each on 16 vCPUs (AMD EPYC).", "r²SCAN relaxation of the stack in our DFT code, 10 runs (225 atoms): 157 to 649 s each on 16 vCPUs (AMD EPYC, Intel Xeon)."]}